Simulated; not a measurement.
{"formula": "Sc2NiSn2", "space_group": "C2/m", "property": "relaxed structure and formation energy", "method": {"name": "r²SCAN", "program": "dft", "known_error": "On alloys and other crystals with few anions or none in our tests, it missed measured formation enthalpies by 0.05 eV per atom and volumes by 1.5% on average. Its competing phases and elements may have used any of our builds. Put on one zero, their energies agreed within 0.13 meV per atom in nine of ten, but about one magnetic run in fifty ended in another state."}, "notes": ["A learned potential took the relaxation's first steps, and DFT finished it. No distortion of lower symmetry was looked for, except any that an order of spins or orbitals brings, so the crystal may be unstable against one.", "The values with spin–orbit coupling rest on a further run, with no atom moved. All the others leave it out.", "The hull is built from a list of measured and predicted phases of these elements, in the same method. Most of those were relaxed by a learned potential and then loosely by DFT, which in a few left the potential's cell as it was.", "In our tests the cohesive energies of 22 transition metals missed by 0.4 eV per atom on average, and a compound carries its elements' errors in proportion.", "The states at the Fermi level are averaged over about 0.1 eV.", "A label such as Sc1 counts that element's sites, in the structure's order.", "The formation energy is relative to hcp Sc (ferromagnetic in r²SCAN, unlike the real metal; the moments lower that metal by about 40 meV per Sc atom), ferromagnetic fcc Ni and grey Sn.", "Our list of phases has no other structure of this formula, so none was compared.", "r²SCAN puts grey tin, the reference for Sn, about 0.1 eV per atom too far below white tin, the metal (against the real difference in Mehl et al., arXiv:2010.07168). So a metal's formation energy can be about 0.1 eV too high for each Sn atom, as our fit to measured intermetallics also finds, with a wide scatter. That changes its energy above the hull only where elemental Sn is a competing phase."], "values": {"formation_energy_eV_per_atom": -0.623, "energy_above_hull_meV_per_atom": 43, "cohesive_energy_eV_per_atom": 4.47, "band_gap_eV": 0.0, "states_at_fermi_level_per_eV_per_atom": 0.77, "unenhanced_sommerfeld_coefficient_mJ_per_K2_per_mol_of_atoms": 1.83, "density_g_per_cm3": 6.28, "volume_Å3_per_atom": 20.41, "magnetic_order": "none", "formation_energy_with_spin_orbit_eV_per_atom": -0.623, "band_gap_with_spin_orbit_eV": 0.0, "states_at_fermi_level_with_spin_orbit_per_eV_per_atom": 0.77, "dimensions_of_bonding": 3, "is_polar": false, "nearest_neighbours_Å": {"Ni–Sn": 2.5, "Sc–Ni": 2.93, "Sc–Sn": 2.94}, "neighbours": {"Sc1": "7 Sn at 2.95 to 3.20 Å, 3 Ni (1 at 2.99 and 2 at 3.05 Å) and 2 Sc at 3.42 and 3.50 Å [1 more Ni at 3.48 Å]", "Sc2": "2 Ni at 2.93 Å, 6 Sn at 2.94 to 3.10 Å and 2 Sc at 3.42 and 3.43 Å", "Ni": "4 Sn (2 at 2.50, 1 at 2.54 and 1 at 2.68 Å) and 5 Sc (2 at 2.93, 1 at 2.99 and 2 at 3.05 Å)", "Sn1": "3 Ni (2 at 2.50 and 1 at 2.68 Å), 1 Sn at 2.97 Å and 6 Sc at 2.97 to 3.20 Å", "Sn2": "1 Ni at 2.54 Å, 1 Sn at 2.90 Å and 7 Sc at 2.94 to 3.10 Å"}, "shortest_distances_of_other_pairs_Å": {"Ni–Ni": 3.9}, "lowest_mixture_of_other_formulas": [{"formula": "ScNiSn", "space_group": "Pnma", "share_of_atoms": 0.6, "formation_energy_eV_per_atom": -0.647, "structure_is_from": "the Materials Project"}, {"formula": "ScSn", "space_group": "I4_1/amd", "share_of_atoms": 0.4, "formation_energy_eV_per_atom": -0.695, "structure_is_by_analogy": true}], "energy_above_that_mixture_meV_per_atom": 43}, "structure": {"cell": {"a": 10.362, "b": 4.235, "c": 10.354, "beta": 116.04}, "sites": [["Sc", "4i", -0.0002, 0, 0.1691], ["Sc", "4i", 0.1784, 0, 0.6207], ["Ni", "4i", 0.2896, 0, 0.1716], ["Sn", "4i", 0.3407, 0, 0.9394], ["Sn", "4i", 0.4614, 0, 0.6188]], "relaxed_in": "r²SCAN", "before_relaxation": {"source": "a guess, made by putting other elements into a known structure and scaling its cell", "space_group": "C2/m", "cell": {"a": 10.32, "b": 4.227, "c": 10.37, "beta": 116.68}, "sites": [["Sc", "4i", 0.0048, 0, 0.1713], ["Sc", "4i", 0.1832, 0, 0.6213], ["Ni", "4i", 0.282, 0, 0.1714], ["Sn", "4i", 0.3398, 0, 0.945], ["Sn", "4i", 0.4678, 0, 0.6199]]}}, "notes_on_the_results": {"notes": ["No lower state came from starting with parallel or opposed spins. The first, coarse run had moments, which died in the relaxation."]}, "run_times": {"relaxation_and_ground_state": ["The learned potential PET-OMat, first guess at the structure, which DFT may not use (10 atoms): 12 s on 4 vCPUs (AMD EPYC).", "r²SCAN single point, 4 runs (10 atoms): from 13 s (196 k-points, light settings) to 30 s (64 k-points, spin-polarised) on 4 vCPUs (AMD EPYC), summing to 74 s.", "r²SCAN single point, 9 runs: from 9 s (10 atoms, 196 k-points, spin-polarised, light settings) to 37 s (20 atoms, 100 k-points, spin-polarised, light settings) on 16 vCPUs (AMD EPYC), summing to 2.8 min.", "r²SCAN relaxation, 2 runs (10 atoms, 240 k-points, spin-polarised, 5 steps): 39 to 40 s each on 16 vCPUs (AMD EPYC).", "r²SCAN single point with band energies (10 atoms, 240 k-points, bands at 283 k-points): 21 s on 16 vCPUs (AMD EPYC).", "r²SCAN single point with density of states (10 atoms, 120 k-points, 960-point k-mesh for the density of states): 10 s on 16 vCPUs (AMD EPYC).", "r²SCAN+SOC single point with density of states (10 atoms, 120 k-points, 960-point k-mesh for the density of states): 44 s on 16 vCPUs (AMD EPYC).", "Together these used 91 vCPU-minutes."]}}